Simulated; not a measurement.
{"formula": "Li2CrHf2S6", "space_group": "C2/m", "property": "Bader charges", "method": {"name": "r²SCAN, with Bader's analysis of the density", "program": "our DFT code", "known_error": "In our tests on over 100 crystals, our DFT code's and VASP's mean charges of an element differed by 0.01 e in the median, and by about 0.3 e at most, in perchlorates, where our DFT code's match a calculation with all the electrons."}, "notes": ["A Bader charge is not an oxidation state: in a salt it's usually smaller, and in an alloy it also counts how the atoms share the space.", "Our own script averages the atoms' charges, and gives any maximum of the density on a bond between two like atoms of a non-metal or metalloid to those atoms.", "The values leave out spin–orbit coupling.", "The remaining notes are on the crystal's structure and ground state.", "r²SCAN can choose the wrong magnetic order, or give one to a crystal that really has none.", "r²SCAN puts the magnetic metals Cr, Fe and Co too low in energy beside many of their compounds, so this crystal's energy above the hull may be too high."], "caution": "The crystal's structure or ground state is in some doubt; see the notes after the results.", "structure": {"cell": {"a": 6.255, "b": 10.974, "c": 6.462, "beta": 108.04}, "sites": [["Li", "4g", 0, 0.1663, 0], ["Cr", "2c", 0, 0, 0.5], ["Hf", "4h", 0, 0.3312, 0.5], ["S", "4i", 0.2488, 0, 0.273], ["S", "8j", 0.2491, 0.1704, 0.7392]], "relaxed_in": "r²SCAN", "starting_structure": "a calculated one from the Alexandria database"}, "values": {"mean_charges_e": {"Li": 0.91, "Cr": 1.27, "Hf": 2.25, "S": -1.26}, "mean_basin_volumes_Å3": {"Li": 3.7, "Cr": 11.1, "Hf": 12.0, "S": 28.0}}, "ground_state": {"method": "r²SCAN", "program": "our DFT code", "energy_above_hull_meV_per_atom": 14, "magnetic_order": "antiferromagnetic"}, "notes_on_the_results": {"notes": ["The remaining notes are on the crystal's structure and ground state.", "Calculated moments can open a gap as narrow as this crystal's in one that is really a metal, as r²SCAN's do in TaSe₂, though a real gap may also be wider."]}, "run_times": {"this_property": ["Our DFT code, r²SCAN single point with Bader charges (22 atoms, 256 k-points, spin-polarised): 49 s on 16 vCPUs (AMD EPYC)."]}}